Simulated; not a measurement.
{"series": "Ions by the loss of CO from Mo(CO)ₙ(CNMe), in the gas", "what_changes": "the number of CO ligands, n", "about": "These values are gathered from the members' own records, and the series may have further members that aren't given here. A pair of members is compared in the methods that have both. The methods disagree on it if two put it in opposite orders, each by more than any stated margin, and it's otherwise too close to tell if one is within that margin. Signs are counted likewise. A percentage is null where the mean size is within the margin. Agreement between methods doesn't show that they're right.", "quantities": [{"quantity": "the threshold at 0 K of dissociative ionisation, in eV", "methods_and_checks": ["A threshold is the least energy that an electron has to bring for the parts at rest, with no barrier or resonance calculated, and a negative one means that the step gives out energy. Single points in PySCF, in a triple-zeta basis with diffuse functions (quadruple zeta for CCSD(T)), on ωB97X-D3(BJ) structures, with a shared spin–orbit shift and, unless the value is vertical, zero-point energy. A member may never have been made. Each ion has the lowest form that any start reached. Other isomers weren't searched for, and may lie lower. The check that follows covers only the members that are marked as within it. On 16 measured thresholds of dissociative ionisation (of halomethanes, three hydrides and three carbonyls), ωB97M-V is off by a mean of 0.25 eV (2.1%), which passes the limit of 3% that was set beforehand, as do its trends."], "members": [{"member": "e⁻ + Mo(CO)(CNMe) → Mo(CNMe)⁺ + CO + 2 e⁻", "note": "CCSD(T) is unsure, since its triples move it by 0.86 eV for this value. The quintet of Mo(CO)(CNMe) lies too close to its triplet to be sure of its spin.", "ωB97M-V": 6.47, "PBE0-D3(BJ)": 7.07, "r²SCAN-D4": 7.36, "B2GP-PLYP-D3(BJ)": 7.07, "CCSD(T)": 6.8}, {"member": "e⁻ + Mo(CO)2(CNMe) → Mo(CO)(CNMe)⁺ + CO + 2 e⁻", "note": "ωB97M-V is 0.40 eV from CCSD(T) for this value, so the main value is unsure. CCSD(T) is unsure, since its triples move it by 1.11 eV for this value.", "ωB97M-V": 7.72, "PBE0-D3(BJ)": 8.47, "r²SCAN-D4": 8.78, "B2GP-PLYP-D3(BJ)": 8.64, "CCSD(T)": 8.13}, {"member": "e⁻ + Mo(CO)3(CNMe) → Mo(CO)2(CNMe)⁺ + CO + 2 e⁻", "note": "ωB97M-V lies 0.56 eV outside the other functionals' range for this value, so the main value is unsure. In smaller compounds of transition metals where it did so, CCSD(T) usually lay towards the others. The quartet of Mo(CO)2(CNMe)⁺ lies too close to its doublet to be sure of its spin.", "ωB97M-V": 8.3, "PBE0-D3(BJ)": 8.85, "r²SCAN-D4": 9.04, "B2GP-PLYP-D3(BJ)": 9.0}, {"member": "e⁻ + Mo(CO)4(CNMe) → Mo(CO)3(CNMe)⁺ + CO + 2 e⁻", "note": "ωB97M-V lies 0.59 eV outside the other functionals' range for this value, so the main value is unsure. In smaller compounds of transition metals where it did so, CCSD(T) usually lay towards the others.", "ωB97M-V": 8.39, "PBE0-D3(BJ)": 8.97, "r²SCAN-D4": 9.15, "B2GP-PLYP-D3(BJ)": 9.09}, {"member": "e⁻ + Mo(CO)5(CNMe) → Mo(CO)4(CNMe)⁺ + CO + 2 e⁻", "note": "ωB97M-V lies 0.59 eV outside the other functionals' range for this value, so the main value is unsure. In smaller compounds of transition metals where it did so, CCSD(T) usually lay towards the others.", "ωB97M-V": 8.58, "PBE0-D3(BJ)": 9.18, "r²SCAN-D4": 9.35, "B2GP-PLYP-D3(BJ)": 9.31}], "agreement": {"margin": 0.05, "all methods": {"on_each_member's_sign": {"agree": 5, "disagree": 0}, "on_each_pair's_order": {"agree": 10, "disagree": 0}}, "PBE0-D3(BJ) against ωB97M-V": {"on_each_member's_sign": {"agree": 5, "disagree": 0}, "on_each_pair's_order": {"agree": 10, "disagree": 0}, "mean_difference": 0.616, "mean_absolute_difference_as_percent_of_the_mean_size": 7.8, "mean_absolute_difference_in_changes_between_members_as_percent_of_their_mean_size": 8.6}, "r²SCAN-D4 against ωB97M-V": {"on_each_member's_sign": {"agree": 5, "disagree": 0}, "on_each_pair's_order": {"agree": 10, "disagree": 0}, "mean_difference": 0.844, "mean_absolute_difference_as_percent_of_the_mean_size": 10.7, "mean_absolute_difference_in_changes_between_members_as_percent_of_their_mean_size": 15.7}, "B2GP-PLYP-D3(BJ) against ωB97M-V": {"on_each_member's_sign": {"agree": 5, "disagree": 0}, "on_each_pair's_order": {"agree": 10, "disagree": 0}, "mean_difference": 0.73, "mean_absolute_difference_as_percent_of_the_mean_size": 9.2, "mean_absolute_difference_in_changes_between_members_as_percent_of_their_mean_size": 13.7}, "CCSD(T) against ωB97M-V": {"on_each_member's_sign": {"agree": 2, "disagree": 0}, "on_each_pair's_order": {"agree": 1, "disagree": 0}, "mean_difference": 0.37, "mean_absolute_difference_as_percent_of_the_mean_size": 5.2, "mean_absolute_difference_in_changes_between_members_as_percent_of_their_mean_size": 6.4}}}, {"quantity": "the threshold at 0 K of dissociative attachment, with the electron on what remains, in eV", "methods_and_checks": ["A threshold is the least energy that an electron has to bring for the parts at rest, with no barrier or resonance calculated, and a negative one means that the step gives out energy. Single points in PySCF, in a triple-zeta basis with diffuse functions (quadruple zeta for CCSD(T)), on ωB97X-D3(BJ) structures, with a shared spin–orbit shift and, unless the value is vertical, zero-point energy. A member may never have been made. Each ion has the lowest form that any start reached. Other isomers weren't searched for, and may lie lower. Thresholds of attachment aren't checked against measurements."], "members": [{"member": "e⁻ + Mo(CO)(CNMe) → Mo(CNMe)⁻ + CO", "note": "The quintet of Mo(CO)(CNMe) lies too close to its triplet to be sure of its spin. In ωB97M-V, Mo(CNMe)⁻ is a mixture of spins (⟨S²⟩ is 4.30, against 3.75 for a pure quartet), and no energy is corrected for that.", "ωB97M-V": 0.53, "PBE0-D3(BJ)": 0.99, "r²SCAN-D4": 1.09, "B2GP-PLYP-D3(BJ)": 1.22, "CCSD(T)": 0.53}, {"member": "e⁻ + Mo(CO)2(CNMe) → Mo(CO)(CNMe)⁻ + CO", "note": "In the reference determinant of B2GP-PLYP-D3(BJ), Mo(CO)(CNMe)⁻ is a mixture of spins (⟨S²⟩ is 1.09, against 0.75 for a pure doublet), which makes B2GP-PLYP-D3(BJ) less sure.", "ωB97M-V": 1.43, "PBE0-D3(BJ)": 1.58, "r²SCAN-D4": 1.51, "B2GP-PLYP-D3(BJ)": 1.67, "CCSD(T)": 1.19}, {"member": "e⁻ + Mo(CO)3(CNMe) → Mo(CO)2(CNMe)⁻ + CO", "ωB97M-V": 0.95, "PBE0-D3(BJ)": 0.95, "r²SCAN-D4": 0.91, "B2GP-PLYP-D3(BJ)": 0.84}, {"member": "e⁻ + Mo(CO)4(CNMe) → Mo(CO)3(CNMe)⁻ + CO", "ωB97M-V": 0.45, "PBE0-D3(BJ)": 0.43, "r²SCAN-D4": 0.29, "B2GP-PLYP-D3(BJ)": 0.46}, {"member": "e⁻ + Mo(CO)5(CNMe) → Mo(CO)4(CNMe)⁻ + CO", "ωB97M-V": 0.3, "PBE0-D3(BJ)": 0.23, "r²SCAN-D4": 0.07, "B2GP-PLYP-D3(BJ)": 0.29}], "agreement": {"margin": 0.05, "all methods": {"on_each_member's_sign": {"agree": 5, "disagree": 0}, "on_each_pair's_order": {"agree": 9, "disagree": 1}}, "PBE0-D3(BJ) against ωB97M-V": {"on_each_member's_sign": {"agree": 5, "disagree": 0}, "on_each_pair's_order": {"agree": 9, "disagree": 0, "too_close_to_tell": 1}, "mean_difference": 0.104, "mean_absolute_difference_as_percent_of_the_mean_size": 19.1, "mean_absolute_difference_in_changes_between_members_as_percent_of_their_mean_size": 44.6}, "r²SCAN-D4 against ωB97M-V": {"on_each_member's_sign": {"agree": 5, "disagree": 0}, "on_each_pair's_order": {"agree": 9, "disagree": 1}, "mean_difference": 0.042, "mean_absolute_difference_as_percent_of_the_mean_size": 29.2, "mean_absolute_difference_in_changes_between_members_as_percent_of_their_mean_size": 65.9}, "B2GP-PLYP-D3(BJ) against ωB97M-V": {"on_each_member's_sign": {"agree": 5, "disagree": 0}, "on_each_pair's_order": {"agree": 9, "disagree": 1}, "mean_difference": 0.164, "mean_absolute_difference_as_percent_of_the_mean_size": 29.0, "mean_absolute_difference_in_changes_between_members_as_percent_of_their_mean_size": 67.0}, "CCSD(T) against ωB97M-V": {"on_each_member's_sign": {"agree": 2, "disagree": 0}, "on_each_pair's_order": {"agree": 1, "disagree": 0}, "mean_difference": -0.12, "mean_absolute_difference_as_percent_of_the_mean_size": 12.2, "mean_absolute_difference_in_changes_between_members_as_percent_of_their_mean_size": 26.7}}}]}